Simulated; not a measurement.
{"formula": "Y3Ag3HfTe8", "space_group": "R-3m", "property": "refractive index and optical absorption", "method": {"name": "r²SCAN with spin–orbit coupling, by independent particles, with the shift that would give HSE06's gap without the coupling, and without excitons, local fields or phonons", "program": "dft", "known_error": "In our tests it missed 15 measured gaps of compounds of Tl, Pb or Bi by 0.4 eV on average, mostly too low, and eight refractive indices were 4% too high."}, "notes": ["Each transition is smeared by 0.1 eV, which limits how well an onset is placed.", "The onsets share the error of HSE06's gap. In our tests on nine compounds of Cu with an early transition metal, HSE06 was usually too wide, by 0.3 eV on average, and in two such oxides of Ag it was within 0.25.", "The remaining notes are on the crystal's structure and ground state.", "r²SCAN+rVV10 puts Cu's and Ag's filled d levels too high, so such a compound's gap is typically 0.6 to 1.1 eV too narrow, and can close.", "With spin–orbit coupling a gap in r²SCAN+rVV10 is usually too narrow, so it needn't be nearer the real one than the gap without."], "structure": {"cell": {"a": 8.614, "c": 21.08}, "sites": [["Ag", "9d", 0.5, 0, 0.5], ["Y", "9e", 0.5, 0, 0], ["Hf", "3a", 0, 0, 0], ["Te", "6c", 0, 0, 0.2477], ["Te", "18h", 0.1591, 0.8409, 0.0815]], "relaxed_in": "r²SCAN+rVV10", "starting_structure": "a calculated one from the Alexandria database"}, "values": {"refractive_index_at_long_wavelengths": 3.13, "electronic_permittivity": 9.81, "refractive_index_at_589_nm": 4.2, "refractive_index_at_589_nm_by_polarisation": {"across c": 4.31, "along c": 3.97}, "birefringence_at_long_wavelengths": 0.15, "birefringence_at_589_nm": 0.338, "abbe_number": null, "onset_of_direct_absorption_at_1_per_μm_eV": 1.37, "onset_above_band_gap_eV": 0.51, "onset_of_direct_absorption_at_10_per_μm_eV": 2.04, "direct_absorption_at_589_nm_per_μm": 15, "efficiency_of_an_ideal_solar_cell_0.5_μm_thick_by_direct_absorption_percent": 17.7}, "ground_state": {"method": "r²SCAN+rVV10", "program": "dft", "energy_above_hull_meV_per_atom": 71, "magnetic_order": "none"}, "notes_on_the_results": {"notes": ["Every transition is moved up by 0.37 eV, which without the coupling would make the least direct gap 1.24 eV, as in HSE06. The coupling narrows r²SCAN's least direct gap by 0.25 eV, to 0.62 eV, which the shift makes 0.99 eV. It narrows r²SCAN's band gap by 0.26 eV, and the same change turns the 1.12 eV in HSE06 into 0.86 eV.", "Direct absorption that is under 1 per μm, but can still matter in a thick piece, begins at the least direct gap of 0.99 eV.", "Some polarisation reaches 1 per μm at 1.31 eV, and at 1.69 eV all of them do, a spread of 0.38 eV. By axis, it is first reached at 1.31 eV across c and 1.69 eV along c.", "Up to 8 eV, the mean ε₂, smoothed by 0.1 eV, has peaks of 9.9 at 2.4 eV and 13 at 4.7 eV.", "Light of 589 nm lies above the direct gap, so the index there is the real part of a complex one, which we haven't tested and which can change fast with the wavelength. The mean index doesn't rise from 656 nm to 486, where it is 3.89 and 3.40, so it has no Abbe number.", "Sunlight (AM1.5G) offers 52.1 mA/cm² above the band gap of 0.86 eV, of which a film 500 nm thick on a mirror, with no reflection at its front, absorbs 34.1 by direct transitions. With only the radiative loss of a perfect absorber with that gap, a film's efficiency would be 17.7%.", "Without the coupling, by the same functional and shift, absorption would reach 1 per μm at 1.57 eV, which is 0.45 eV above its band gap of 1.12 eV; the spread between polarisations would be 0.23 eV; at 589 nm the absorption would be 6.9 per μm and the index 4.19; a film's efficiency would be 20.4%."]}, "run_times": {"this_property": ["r²SCAN single point, 2 runs (15 atoms): 16 s (3×3×3 k-mesh) and 37 s (108 k-points) on 4 vCPUs (Intel Xeon).", "r²SCAN single point with band energies (15 atoms, 4×4×4 k-mesh, bands at 51 k-points): 11 s on 16 vCPUs (AMD EPYC).", "r²SCAN single point with band energies (15 atoms, 4×4×4 k-mesh, bands at 14 k-points): 36 s on 4 vCPUs (Intel Xeon).", "HSE06 single point with band energies (15 atoms, 50 k-points, bands at 5 k-points): 53 s on 16 vCPUs (AMD EPYC).", "HSE06 single point (15 atoms, 50 k-points): 34 s on 16 vCPUs (AMD EPYC).", "r²SCAN+SOC single point with band energies (15 atoms, 50 k-points, with a search for the band edges over many further k-points): 29 s on 16 vCPUs (Intel Xeon).", "r²SCAN+SOC single point with independent-particle optics (15 atoms, 50 k-points, 1,350-point k-mesh for the optics, 444 bands): 16 min on 16 vCPUs (Intel Xeon).", "r²SCAN single point with independent-particle optics (15 atoms, 50 k-points, 1,350-point k-mesh for the optics, 222 bands): 2.9 min on 16 vCPUs (Intel Xeon).", "r²SCAN single point with independent-particle optics (15 atoms, 4×4×4 k-mesh, 222 bands, k·p interpolation between the k-points): 3.6 min on 4 vCPUs (Intel Xeon).", "Together these used 5.8 vCPU-hours."]}}